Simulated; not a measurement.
{"formula": "Nd2CuO4", "space_group": "I4/mmm", "property": "the gap in a hybrid made for molecules, with unscreened exchange at long range", "method": {"name": "a long-range corrected hybrid, starting from the crystal as relaxed in r²SCAN+U (U = 3 eV on Cu)", "program": "dft", "settings": {"hybrid": "CAM-B3LYP"}, "run_in": "CAM-B3LYP", "as_run": ["The DFT code calculated the crystal as relaxed in r²SCAN+U, with no atom moved and in its magnetic order, in CAM-B3LYP, which has 19% exact exchange at short range and 65% at long range, with parameters fitted to molecules."], "in_general": "CAM-B3LYP (Yanai et al., 2004) and LC-ωPBE (Vydrov and Scuseria, 2006) lack a crystal's screening. Spin–orbit coupling and zero-point motion are left out. Allowing for those, in our tests CAM-B3LYP's gaps were 1 to 3 eV too wide in semiconductors and main-group oxides, and LC-ωPBE's 4 to 5, reaching 5 and 7 with partly filled d shells. CAM-B3LYP was within about 1 eV in alkali halides and alkaline-earth fluorides. The DFT code gives the levels and the moments. Our own scripts find the band edges, taking levels between the k-mesh's points from a like hybrid of shorter range.", "caveats": ["The 4f electrons of Nd are held in the core, so these bands lack their levels, some of which may really lie inside a gap.", "Our PAW files hold the 4f electrons of Nd in the core, as those of a trivalent ion, so its 4f moments and levels are left out unless a method treats that shell by name."]}, "notes": ["The DFT code calculated the crystal as relaxed in r²SCAN+U, with no atom moved and in its magnetic order, in CAM-B3LYP, which has 19% exact exchange at short range and 65% at long range, with parameters fitted to molecules.", "The 4f electrons of Nd are held in the core, so these bands lack their levels, some of which may really lie inside a gap."], "structure": {"cell": {"a": 3.957, "c": 12.247}, "sites": [["Nd", "4e", 0, 0, 0.351], ["Cu", "2a", 0, 0, 0], ["O", "4c", 0, 0.5, 0], ["O", "4d", 0, 0.5, 0.25]], "relaxed_in": "r²SCAN+U (U = 3 eV on Cu)", "starting_structure": "a measured one from the Crystallography Open Database"}, "values": {"band_gap_by_CAM-B3LYP_in_eV": 5.31}, "notes_on_the_results": {"notes": ["Band gap (CAM-B3LYP): 5.31 eV, indirect. The least direct gap is 5.83 eV. That is in the zone of the magnetic cell, which is twice as large as the crystal's primitive cell and folds its bands. r²SCAN+U's own gap is 0.85 eV, and its least direct gap is 1.20 eV.", "Moments in CAM-B3LYP: Cu 0.67 (0.56 before) μB, with a net moment of 0.00 μB per formula unit."]}, "run_times": {"this_calculation": ["CAM-B3LYP single point (14 atoms, 36 k-points, spin-polarised): 83 s on 16 vCPUs (Intel Xeon).", "The DFT code, double-range-separated hybrid single point with band energies (14 atoms, 36 k-points, bands at 6 k-points, spin-polarised): 2.8 min on 16 vCPUs (Intel Xeon).", "Together these used 66 vCPU-minutes."]}}